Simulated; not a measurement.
{"formula": "CsNdP4O12", "space_group": "P2_1", "property": "surface energy and band edges", "of": {"face": "(1 0 -1)", "termination": "half a plane of O, with 2 O at 0.42 Å, half a plane of O at 0.65 Å and NdP at 0.90 Å beneath it as cut"}, "method": {"name": "r²SCAN on a slab, with HSE06 for the band edges that are marked so", "program": "our DFT code", "known_error": "In our tests on ten faces, ionisation energies were on average 0.4 eV off in HSE06 and 0.8 in r²SCAN, and up to 1.1 and 1.7 too low (MgO), and seven faces' affinities 0.3 and 0.4 eV off on average, and up to 0.9 and 1.2; the surface energy is untested."}, "notes": ["The band edges are the crystal's own, and leave out the face's states in the gap.", "The cut isn't flat, but goes round some atoms.", "The cut breaks 6.2 Cs–O (3.21 to 3.25 Å) and 6.2 Nd–O (2.41 to 2.49 Å) bonds per nm², for the two new faces together.", "The band edges leave out the 4f levels of Nd, which may really lie in the gap and set the ionisation energy or the affinity.", "The slab is bare and stoichiometric. A learned potential (PET-OMat) chose its cut and starting positions, from which r²SCAN relaxed it, with its middle held. A reconstruction may have been missed.", "The remaining notes are on the crystal's structure and ground state.", "A real form can lie above another if it is made at high pressure or temperature. DFT can also misrank two forms, as r²SCAN puts rutile above anatase, and hcp Co above bcc.", "Nd is calculated as trivalent, with its 4f electrons held in the core, so their moment and levels are left out. Its PAW file is pslibrary's, regenerated with an added f projector that was set by agreement with VASP.", "The gap in r²SCAN is usually too narrow, but the 4f levels that are left out, above all Pr's and Tb's, can really lie inside a wide gap, and make the real one narrower still."], "caution": "Some of these results are doubtful; see the notes after them.", "structure": {"cell": {"a": 7.165, "b": 9.234, "c": 8.832, "beta": 99.6}, "sites": [["Cs", "2a", 0.1704, 0.0002, 0.1759], ["Nd", "2a", 0.2989, 0.1646, 0.6973], ["P", "2a", 0.1453, 0.5369, 0.5427], ["P", "2a", 0.1927, 0.5919, 0.2267], ["P", "2a", 0.4164, 0.3915, 0.0699], ["P", "2a", 0.4405, 0.773, 0.6256], ["O", "2a", 0.0091, 0.1369, 0.8164], ["O", "2a", 0.0405, 0.1116, 0.4918], ["O", "2a", 0.1579, 0.4004, 0.632], ["O", "2a", 0.225, 0.4653, 0.1099], ["O", "2a", 0.2247, 0.5054, 0.3867], ["O", "2a", 0.2919, 0.6467, 0.6386], ["O", "2a", 0.3455, 0.702, 0.2335], ["O", "2a", 0.3466, 0.9157, 0.5937], ["O", "2a", 0.36, 0.3194, 0.9204], ["O", "2a", 0.4244, 0.9972, 0.9087], ["O", "2a", 0.4216, 0.2198, 0.4696], ["O", "2a", 0.4532, 0.2671, 0.198]], "relaxed_in": "r²SCAN", "starting_structure": "a calculated one from the Materials Project", "slab": {"atoms": 108, "thickness_A": 18.0, "surface_cell": {"a": 9.23, "b": 10.4, "gamma": 90.0}}}, "values": {"surface_energy_J_per_m2": 0.57, "ionisation_energy_eV": 8.21, "electron_affinity_eV": 2.12, "ionisation_energy_hse06_eV": 9.07, "electron_affinity_hse06_eV": 1.9, "gap_at_face_eV": 5.15, "filled_surface_states_above_valence_top_eV": 0.69, "empty_surface_states_below_conduction_bottom_eV": 0.26, "tensile_surface_stress_averaged_over_directions_N_per_m": 0.2, "outer_atoms_move_out_from_slab_middle_A": {"O": 0.31}}, "ground_state": {"method": "r²SCAN", "program": "our DFT code", "energy_above_hull_meV_per_atom": 7, "magnetic_order_without_4f_moments": "none"}, "notes_on_the_results": {"notes": ["Relaxing moves O atoms by up to 1.0 Å, so the values are of a face that has rearranged, and may no longer end as it was cut.", "The gap is wider than any in our tests, so the band edges may be off by more than in those.", "The surface stress isn't converged with thickness: a thinner slab gives 0.5 N/m.", "The remaining notes are on the crystal's structure and ground state.", "The crystal lies 7 meV per atom above another structure of this formula, a measured one (COD 1541197) in space group P2_1/c."]}, "run_times": {"this_property": ["The learned potential PET-OMat, first guess at the structure, which DFT may not use (36 atoms): 9 s on 4 vCPUs (Intel Xeon).", "The learned potential PET-OMat, screening and relaxations of candidate slabs, 3 runs (at most 128 atoms): from 3.4 min (1 face) to 15 min (14 faces) on 16 vCPUs, summing to 24 min.", "Our DFT code, r²SCAN relaxation in a fixed cell, 6 runs (cell with vacuum): from 80 s (72 atoms, 4 k-points, 8 steps) to 3.3 min (108 atoms, 4 k-points, 10 steps) on 16 vCPUs (Intel Xeon), summing to 12 min.", "Our DFT code, r²SCAN single point, 12 runs: from 18 s (36 atoms, 3×3×3 k-mesh) to 87 s (108 atoms, 9 k-points, cell with vacuum) on 16 vCPUs (Intel Xeon), summing to 8.6 min.", "Our DFT code, r²SCAN single point with band energies, 3 runs (108 atoms, cell with vacuum): from 2.8 min (9 k-points, bands at 14 k-points) to 4.3 min (6 k-points, bands at 12 k-points) on 16 vCPUs (Intel Xeon), summing to 10 min.", "Our DFT code, r²SCAN single point with band energies (36 atoms, 12 k-points, bands at 1 k-point): 41 s on 4 vCPUs (Intel Xeon).", "Our DFT code, HSE06 single point with band energies (36 atoms, 12 k-points, bands at 2 k-points): 7.2 min on 16 vCPUs (Intel Xeon).", "Our DFT code, HSE06 single point, unfinished (72 atoms, 4 k-points, cell with vacuum): 5.0 h on 16 vCPUs (Intel Xeon).", "Our DFT code, HSE06 single point, 2 runs (72 atoms, 4 k-points, cell with vacuum): 36 to 43 min each on 32 vCPUs (Intel Xeon).", "Together these used 139 vCPU-hours.", "These runs were for 3 cuts of its faces together."]}}